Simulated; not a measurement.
{"conductor": "TiN (rock salt)", "space_group": "Fm-3m (225)", "shape": "a free-standing (100) film", "atoms_in_the_bare_cut's_repeat": "Ti2N2", "nominal_thickness_nm_at_r²SCAN's_lattice": 0.42, "series": ["The (100) films of TiN (rock salt)"], "about": "The ballistic conductance counts the channels that are open along the current, with the atoms at rest. It's the most that this perfect periodic structure could pass, with ideal contacts, and isn't a resistivity: a real line conducts far less once it's longer than a mean free path, and roughness can scatter its surface's states most.", "method": "Plane-wave PAW DFT in VASP, in r²SCAN, PBEsol and RPBE, at 450 eV, with the datasets N and Ti_pv, about 15 Å of vacuum and no dipole correction. The structure is r²SCAN's, and in PBEsol and RPBE it's scaled evenly to that method's own bulk volume, without being relaxed again. The self-consistent run, which gives the work function, has a Gaussian smearing of 0.06 eV, and k-points that span 60 Å or more. In its fixed potential we took the bands and their slopes at 330 k-points in r²SCAN, on a mesh that is 2 times as fine near the Fermi level. Our own script then continued each level linearly across its cell of that mesh, found the chemical potential at 300 K, and averaged the number of open channels over the electrons' energies. The bulk's values are calculated likewise, along the same direction. The nominal thickness is that of a layer that holds the conductor's atoms at the bulk's mean volume for an atom. The excess energy is at 0 K, over as much of the bulk crystal as its atoms make. 1 fΩ m² is 10⁻¹⁵ Ω m², and one quantum is 77.5 µS.", "structure_found_by": "It's a flat cut through the crystal. It keeps r²SCAN's bulk lattice along its plane, in the shortest repeat. PBEsol relaxed all its atoms, both as cut and from a shaken start with no symmetry. The shaken one ended no lower, to within 4 meV, so r²SCAN then relaxed the other. Longer repeats and other packings weren't searched, so it needn't be the lowest form, and a real film might reconstruct or break up. r²SCAN's relaxation has 0.1 eV of smearing, and k-points that span 40 Å or more. With those it also tried a start with parallel moments and one with mixed signs. No moment of 0.1 μB stayed that lowers the cell by 3 meV, so the final runs start with no spin.", "tests": "Our sums gave free electrons' exact conductance within 1% in one, two and three dimensions, but they can miscount at a node or a small gap, usually upwards, unless the mesh there is very fine. Several metals' bulk conductances are within about 1% of those that a second code, our DFT code, gave by another method, and CoSi's and CuAl2's within 3%. A finer mesh moved most tested bulks' by at most about 1%. In seven films, of Cu, Ru, Mo, NiAl, MoP, CoSi and NbAs, a cutoff of 600 eV, 5 Å more vacuum, denser k-points or a finer mesh for the bands moved r²SCAN's conductance by at most 1.1%, its excess energy by 0.4% and its work function by 0.03 eV (0.7%). ", "lab_check": "The conductance hasn't been checked against measurements. The work functions missed our check, on 24 clean faces of ten elements, in films of 1.5 nm or more, against Derry, Kern and Worth's recommended values (as arXiv:1902.07811 quotes them). On average r²SCAN's were 0.28 eV (5.9%) off, PBEsol's 0.20 eV (4.2%) and RPBE's 0.41 eV (8.7%), mostly too low, where our mark was 5%. Their changes between faces were 38 to 43% off, against a mark of 35%, though about 89% had the right sign.", "results": {"r²SCAN": {"ballistic_conductance_along": {"[011]": {"in_quanta_of_2e2_over_h_per_nm_of_width": 7.76, "per_area_of_the_cross_section_per_fOhm_m2": 1.42, "the_bulk's_per_fOhm_m2": 1.26, "over_the_bulk's": 1.13, "quanta_with_the_chemical_potential_shifted_by_eV": {"-0.2": 6.98, "-0.1": 6.67, "+0.1": 8.97, "+0.2": 9.79}, "conductivity_over_the_bulk's_if_all_states_had_one_lifetime": 0.963}, "[001]": {"in_quanta_of_2e2_over_h_per_nm_of_width": 7.12, "per_area_of_the_cross_section_per_fOhm_m2": 1.3, "the_bulk's_per_fOhm_m2": 1.13, "over_the_bulk's": 1.16, "quanta_with_the_chemical_potential_shifted_by_eV": {"-0.2": 6.47, "-0.1": 6.18, "+0.1": 8.34, "+0.2": 9.18}, "conductivity_over_the_bulk's_if_all_states_had_one_lifetime": 0.963}}, "density_of_states_at_the_chemical_potential_per_eV_and_atom_of_the_conductor": 0.579, "the_bulk's_density_of_states": 0.409, "work_function_eV": 2.47, "excess_energy_eV_per_atom": 0.433, "excess_energy_per_nominal_surface_J_m2": 1.55}, "PBEsol": {"lengths_scaled_by": 0.9933, "ballistic_conductance_along": {"[011]": {"in_quanta_of_2e2_over_h_per_nm_of_width": 7.47, "per_area_of_the_cross_section_per_fOhm_m2": 1.38, "the_bulk's_per_fOhm_m2": 1.27, "over_the_bulk's": 1.08, "quanta_with_the_chemical_potential_shifted_by_eV": {"-0.2": 6.92, "-0.1": 6.58, "+0.1": 8.92, "+0.2": 9.82}, "conductivity_over_the_bulk's_if_all_states_had_one_lifetime": 0.919}, "[001]": {"in_quanta_of_2e2_over_h_per_nm_of_width": 6.83, "per_area_of_the_cross_section_per_fOhm_m2": 1.26, "the_bulk's_per_fOhm_m2": 1.13, "over_the_bulk's": 1.11, "quanta_with_the_chemical_potential_shifted_by_eV": {"-0.2": 6.45, "-0.1": 6.13, "+0.1": 8.23, "+0.2": 9.22}, "conductivity_over_the_bulk's_if_all_states_had_one_lifetime": 0.919}}, "density_of_states_at_the_chemical_potential_per_eV_and_atom_of_the_conductor": 0.56, "the_bulk's_density_of_states": 0.404, "work_function_eV": 2.64, "excess_energy_eV_per_atom": 0.434, "excess_energy_per_nominal_surface_J_m2": 1.57}, "RPBE": {"lengths_scaled_by": 1.0095, "ballistic_conductance_along": {"[011]": {"in_quanta_of_2e2_over_h_per_nm_of_width": 7.54, "per_area_of_the_cross_section_per_fOhm_m2": 1.37, "the_bulk's_per_fOhm_m2": 1.23, "over_the_bulk's": 1.11, "quanta_with_the_chemical_potential_shifted_by_eV": {"-0.2": 6.9, "-0.1": 6.54, "+0.1": 8.95, "+0.2": 9.85}, "conductivity_over_the_bulk's_if_all_states_had_one_lifetime": 0.945}, "[001]": {"in_quanta_of_2e2_over_h_per_nm_of_width": 6.92, "per_area_of_the_cross_section_per_fOhm_m2": 1.25, "the_bulk's_per_fOhm_m2": 1.1, "over_the_bulk's": 1.14, "quanta_with_the_chemical_potential_shifted_by_eV": {"-0.2": 6.37, "-0.1": 6.06, "+0.1": 8.29, "+0.2": 9.22}, "conductivity_over_the_bulk's_if_all_states_had_one_lifetime": 0.945}}, "density_of_states_at_the_chemical_potential_per_eV_and_atom_of_the_conductor": 0.617, "the_bulk's_density_of_states": 0.44, "work_function_eV": 2.46, "excess_energy_eV_per_atom": 0.311, "excess_energy_per_nominal_surface_J_m2": 1.09}}, "agreement_on_the_conductance_per_area": {"[011]": {"range_across_methods_as_percent_of_their_mean": 4, "it_is": "above the bulk's in every method"}, "[001]": {"range_across_methods_as_percent_of_their_mean": 4, "it_is": "above the bulk's in every method"}}, "inside_the_film": {"about": "In r²SCAN. The shares of the conductance along [011] weigh each state by its projections on the atoms' spheres, which favour d orbitals.", "layers": 2, "spacings_of_the_top_layers_in_the_bulk_and_here_A": [[2.117, 2.062]], "percent_of_the_conductance_by_layer_from_the_top": [["TiN", 50.0], ["TiN", 50.0]]}, "structure_in_r²SCAN": {"repeat_A": [[2.9943, 0.0, 0.0], [0.0, 2.9943, 0.0]], "currents'_directions": {"[011]": [1.0, 0.0, 0.0], "[001]": [0.707, 0.707, 0.0]}, "atoms_A": [["N", 0.0, 0.0, 7.448], ["Ti", 1.497, 1.497, 7.589], ["N", 1.497, 1.497, 9.652], ["Ti", 0.0, 0.0, 9.511]]}, "run_times": ["r²SCAN relaxation of a bulk crystal, in VASP, 2 runs (2 atoms): 19 to 41 s each on 16 vCPUs (AMD EPYC).", "r²SCAN bands of a bulk crystal, in VASP (2 atoms): 343 s on 16 vCPUs (Intel Xeon).", "PBEsol relaxation of a bulk crystal, in VASP, 2 runs (2 atoms): 12 to 13 s each on 16 vCPUs (AMD EPYC, Intel Xeon).", "PBEsol bands of a bulk crystal, in VASP (2 atoms): 87 s on 16 vCPUs (Intel Xeon).", "RPBE relaxation of a bulk crystal, in VASP, 2 runs (2 atoms): 11 to 15 s each on 16 vCPUs (AMD EPYC, Intel Xeon).", "RPBE bands of a bulk crystal, in VASP (2 atoms): 105 s on 16 vCPUs (Intel Xeon).", "PBEsol relaxation of a film, in VASP, 2 runs (4 atoms): 58 to 131 s each on 16 vCPUs (AMD EPYC, Intel Xeon).", "r²SCAN relaxation of a film, in VASP (4 atoms): 108 s on 16 vCPUs (AMD EPYC).", "r²SCAN single point of a film, in VASP, 2 runs (4 atoms): 95 to 115 s each on 16 vCPUs (AMD EPYC).", "r²SCAN bands of a film, in VASP (4 atoms): 459 s on 16 vCPUs (AMD EPYC).", "r²SCAN single point of a bulk crystal, in VASP (2 atoms): 57 s on 16 vCPUs (Intel Xeon).", "PBEsol bands of a film, in VASP (4 atoms): 167 s on 16 vCPUs (AMD EPYC).", "PBEsol single point of a bulk crystal, in VASP (2 atoms): 21 s on 16 vCPUs (Intel Xeon).", "RPBE bands of a film, in VASP (4 atoms): 191 s on 16 vCPUs (AMD EPYC).", "RPBE single point of a bulk crystal, in VASP (2 atoms): 18 s on 16 vCPUs (Intel Xeon)."]}